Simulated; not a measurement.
{"formula": "MgAuZn", "space_group": "I4mm", "property": "optical response and colour of a metal", "method": {"name": "r²SCAN", "program": "dft", "known_error": "In our tests on 21 metals, its reflectance near 633 nm missed the measured one by 4 percentage points in the median, but by 19 to 28 in copper, TiN and AuAl₂, and in an earlier test by 38 in VN."}, "notes": ["The spectrum is that of independent particles, without local fields or spin–orbit coupling. The free electrons' damping isn't calculated, but taken as 0.1 eV. The transitions between bands are smeared by 0.1 eV, and their lifetimes, which would smooth peaks and dips, are left out.", "A reflectance is a flat surface's at normal incidence, and the colour is that of its mirror reflection in daylight. They and ε are means over polarisations. The film is free-standing and has that mean ε, and the sunlight is AM1.5G. The sphere is far smaller than the wavelength, and a value for a range is a mean over photon energy. The dip is the lowest clear local minimum from 390 to 750 nm, and its place is only rough.", "r²SCAN puts the filled d bands of Au too high, so any transitions from them begin too low, in a true metal by some tenths of an eV.", "The lowest plasmon is taken as the first energy at which ε₁ rises through zero with an ε₂ under 2, or under 5 if that zero is sharp. The strongest peak of energy loss can lie far higher. Over 8 eV ε₁ often grazes zero, so the plasmon can be many eV wide, and another zero could have counted. Its energy hasn't been tested against measurement."], "caution": "The crystal's structure or ground state is in some doubt; see the notes after the results.", "structure": {"cell": {"a": 3.397, "c": 8.595}, "sites": [["Mg", "2a", 0, 0, 0], ["Au", "2a", 0, 0, 0.3334], ["Zn", "2a", 0, 0, 0.6725]], "relaxed_in": "r²SCAN", "starting_structure": "a calculated one from the Alexandria database"}, "values": {"unscreened_plasma_energy_of_free_electrons_eV": 7.73, "least_unscreened_plasma_energy_over_polarisations_eV": 7.56, "polarisation_of_plasmon_and_onset": "none, as they are those of the mean ε", "lowest_plasmon_eV": 11.15, "interband_onset_eV": null, "reflectance_percent": {"450 nm": 64, "550 nm": 61, "633 nm": 62, "650 nm": 63}, "permittivity_at_633_nm": {"ε1": -11, "ε2": 17}, "dip_in_reflectance": {"wavelength_nm": 600, "reflectance_percent": 60}, "interband_ε2": {"0.5 eV": 32, "0.75 eV": 17, "1 eV": 17, "1.25 eV": 28, "1.5 eV": 24, "2 eV": 16, "3 eV": 15, "5 eV": 3.5}, "plasmonic_quality_−ε1/ε2_at_633_nm": 0.63, "colour_CIELAB": {"L*": 83, "a*": 0, "b*": -2, "C*": 2}, "sunlight_absorbed_by_an_opaque_piece_percent": 28, "daylight_through_a_10_nm_film_percent": 24, "width_of_hyperbolic_range_eV": 0.0, "absorption_of_a_small_sphere_in_water_um2_per_um3": {"400 to 700 nm": 13, "700 to 1350 nm": 4.2}, "mean_interband_ε2_from_800_to_2500_nm": 23}, "ground_state": {"method": "r²SCAN", "program": "dft", "energy_above_hull_meV_per_atom": 50, "magnetic_order": "none"}, "notes_on_the_results": {"notes": ["The free electrons' plasma energy is 7.73 eV (7.8 across c and 7.6 along c). With the transitions between bands, the lowest plasmon lies at 11.15 eV, where the mean ε₁ rises through zero and ε₂, with the free electrons' part, is 1.4.", "Up to 8 eV, the mean ε₂ of the transitions between bands has local peaks of 32 at 0.5 eV and 32 at 1.4 eV. It is already over 1 at 0.3 eV, the lowest energy that is looked at, so no onset is given. A clear window, in which it stays under 1 just above the plasmon, is looked for only where the plasmon lies under 5 eV.", "At 633 nm, by axis, ε is −16 + 20i across c and 0.15 + 9.7i along c. Depending on the polarisation, it reflects 72% across c and 41% along c, a contrast of 30 points by the unrounded values.", "The absorption of a small sphere of it in water has no strong, clear peak between 0.5 and 5 eV, but rises to 152 μm² per μm³ by 5 eV. The sphere's plasmon needs ε₁ near −3.5 and a small ε₂.", "From 1.96 eV to 2.60 eV, ε₁ is negative for one polarisation and positive for another. But to count as hyperbolic it has to be larger in size than ε₂ in both, and no such range is 0.05 eV wide. Within that stretch it comes nearest at 2.20 eV, where ε is −13 + 17i across c and 7.5 + 15i along c.", "The remaining notes are on the crystal's structure and ground state.", "The crystal lies 50 meV per atom above another structure of this formula, one from Alexandria in space group Cmcm."]}, "run_times": {"this_property": ["r²SCAN single point with independent-particle optics (3 atoms, 1,200 k-points, 300-point k-mesh for the optics, 37 bands, k·p interpolation between the k-points): 34 s on 4 vCPUs (Intel Xeon)."]}}